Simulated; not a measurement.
{"material": "amorphous SiO₂/largely crystalline HfO₂ with an oxide layer of 75% La and 25% Tc", "family": "dipole layers between amorphous silica and largely crystalline hafnia", "design": {"dopant": "La", "codopant": "Tc", "share": 25}, "added_cations_1e14_per_cm2": {"La": 5.44, "Tc": 1.81}, "method": "Learned potentials made this structure. NEP89 quenched the two films, and PET-MAD relaxed them, and then, with every mass set to 25 u, melted the middle of the stack at 5000 K, held it at 3200 K for 4.5 ps, cooled it to 1400 K in 9 ps and then to 100 K, and relaxed it. r²SCAN at 500 eV (PAW, Γ point, dipole correction) then relaxed it for up to 12 steps, towards 0.12 eV/Å. Atoms tagged 0 stayed where the potentials put them, and those tagged 2 moved as one body. The undoped stacks' and crystalline oxides' values were calculated beforehand in the DFT code, with the same PAW files. A threshold shift is the vacuum step of a blank, which is the same stack with a layer of HfO₂, less this stack's. In trials with Tc alone, no chain of bonds joined the silica to the hafnia in 8 of 11 cells. The shift of such a cell is that of two separate faces with the oxide between them, and not of a bonded gate stack.", "check_against_measurements": "This method missed its check: for six elements, differences between mean shifts were 0.32 V off, where 0.25 was allowed and predicting no change gives 0.44. That supports a large change's direction, and not its size. The other quantities are unchecked. No measured shift was compared for Tc.", "limits": "There is no silicon channel, gate metal or fixed charge, and the layer was put at the interface by hand. The potentials have no explicit long-range electrostatics. PET-MAD's energies favour large dipoles more than r²SCAN's do, so it probably exaggerates differences between layers. The slab's free faces can set its gap. The melt's height is fixed by an assumed volume for each oxide, which the added thickness mostly repeats.", "note": "This is one small glass. Its step scatters from glass to glass by 0.6 to 1.2 V, depending on the layer, so only the mean of many is a prediction. A state's shares are as the DFT code divides it among the atoms, and another division would give other shares.", "zero_of_the_shifts": "The blank only adds HfO₂ to HfO₂, which should shift nothing, yet its vacuum step lies 0.26 ± 0.05 V from that of the stack with no layer, for an unknown cause. So the zero of these shifts is unsure by about that much, and those from the blank were mostly more negative than the measured ones.", "threshold_shift_of_all_cells_V": {"mean": -0.511, "standard_error": 0.071, "cells": 113, "mean_from_the_stack_with_no_layer": -0.247}, "r2SCAN": {"vacuum_step_hafnia_less_silica_eV": -0.773, "slab_gap_eV": 1.87, "highest_filled_state_shares": {"O": 0.94, "Si": 0.01, "Hf": 0.0, "La": 0.05, "Tc": 0.0}, "lowest_empty_state_shares": {"O": 0.5, "Si": 0.0, "Hf": 0.01, "La": 0.02, "Tc": 0.47}, "threshold_shift_V": -0.845, "largest_force_left_eV_per_angstrom": 0.111, "dopants": {"La": {"effective_coordination_number": 5.67, "oxygen_bond_angstrom": 2.45, "share_of_its_oxygens_on_Si": 0.32, "share_of_its_oxygens_on_Hf": 0.41}, "Tc": {"effective_coordination_number": 4.36, "oxygen_bond_angstrom": 1.76, "share_of_its_oxygens_on_Si": 0.0, "share_of_its_oxygens_on_Hf": 0.22}}, "Si_O_Si_bridges": 45, "oxygens_on_one_Si": 6, "O_O_bonds": 0}, "structure_from_the_learned_potentials": {"cell_angstrom": [10.5, 10.5, 31.0], "elements": "O O O O O O Si Si O Si Si O Si Si O O O Si O O O O O Si O Si O O O O O O Si O O Si Si Si O Si O O O O Si O O O Si O O Si Si Si O Si O O O Si O Si O O O Si O O O Si O O O Hf O Hf O O Hf O O O O O Hf Hf O O O O O O Hf O Hf O O O O Hf O O O O O O Hf Hf Hf Hf O O Hf O O O Hf Hf O O O Hf O O O Hf Hf Hf O Hf O O O Hf Hf O O Hf O O O O O Hf O O O La O O Tc La O O O O La La O O Tc O La O O O La O", "tags": "010010110101110000001111100001100101110110010101000011100010001111111111211221122212122212112112111122211112121122222122212122222121121112112111111111111111111111111111", "positions_angstrom": [[6.141, 8.973, 7.753], [1.154, 4.423, 13.647], [9.391, 1.949, 9.513], [10.166, 5.298, 6.707], [0.88, 7.86, 10.413], [6.963, 2.756, 8.866], [8.363, 3.194, 9.61], [4.079, 6.051, 15.083], [1.742, 6.793, 5.935], [4.513, 8.66, 10.872], [8.683, 5.002, 7.313], [8.996, 0.433, 11.639], [10.475, 5.586, 13.768], [3.297, 9.473, 13.477], [5.403, 3.307, 6.908], [3.148, 7.397, 8.112], [1.824, 9.548, 8.436], [3.17, 6.574, 6.707], [3.683, 3.306, 8.886], [4.172, 9.455, 9.503], [5.818, 9.473, 11.423], [0.133, 3.121, 18.172], [9.187, 8.433, 11.985], [3.638, 3.492, 10.51], [4.809, 7.092, 10.638], [0.199, 6.823, 6.458], [8.494, 9.266, 7.029], [4.538, 7.1, 5.979], [6.724, 8.22, 5.458], [1.279, 0.478, 16.521], [3.476, 3.122, 13.436], [7.877, 6.436, 7.092], [0.592, 8.653, 9.023], [2.464, 4.332, 11.331], [10.077, 9.801, 9.507], [9.044, 0.412, 10.007], [10.315, 7.361, 11.523], [5.943, 10.253, 12.819], [7.638, 0.006, 9.267], [8.421, 5.201, 11.596], [3.344, 8.773, 11.996], [3.407, 5.007, 6.959], [8.854, 4.558, 8.887], [9.544, 6.108, 10.858], [5.357, 8.448, 6.396], [8.995, 5.184, 13.143], [4.016, 9.436, 6.738], [4.888, 4.731, 15.625], [8.147, 7.855, 6.247], [7.968, 3.675, 6.628], [6.979, 1.038, 6.92], [7.304, 10.127, 7.741], [3.862, 1.742, 12.682], [5.564, 5.688, 10.392], [9.851, 9.779, 14.175], [4.506, 4.257, 7.875], [0.11, 7.644, 7.859], [5.345, 5.358, 8.788], [7.41, 9.997, 13.447], [3.329, 9.028, 8.187], [9.567, 7.525, 5.479], [6.842, 2.643, 7.256], [8.28, 3.639, 11.162], [3.484, 5.734, 13.563], [2.929, 0.552, 13.226], [8.969, 9.807, 12.849], [4.938, 4.334, 11.036], [2.811, 6.257, 16.132], [7.0, 5.867, 11.138], [2.655, 4.461, 12.965], [0.545, 6.853, 12.887], [3.627, 1.988, 11.095], [10.286, 3.536, 25.54], [3.194, 9.201, 20.187], [6.421, 8.642, 18.004], [10.284, 10.227, 24.015], [5.035, 9.108, 23.727], [6.765, 5.259, 21.937], [4.981, 6.681, 21.476], [5.034, 6.386, 23.528], [5.035, 3.857, 23.718], [6.783, 3.537, 25.538], [5.01, 10.428, 19.93], [8.534, 9.112, 23.722], [5.057, 1.324, 21.336], [6.784, 4.975, 24.008], [10.287, 6.343, 25.48], [10.282, 1.093, 25.492], [5.242, 2.776, 19.723], [1.534, 9.107, 23.723], [10.165, 9.371, 17.87], [3.343, 5.216, 21.798], [1.534, 7.634, 25.112], [3.292, 10.476, 21.875], [3.5, 4.042, 20.037], [8.536, 3.862, 23.726], [10.187, 10.492, 21.856], [1.556, 4.921, 19.886], [6.798, 2.514, 21.746], [6.754, 9.125, 19.946], [5.042, 1.136, 23.531], [8.535, 6.389, 23.525], [3.282, 8.783, 25.542], [6.823, 0.001, 21.786], [3.192, 7.763, 21.694], [2.924, 1.616, 18.636], [6.829, 3.964, 20.367], [1.535, 2.388, 25.117], [8.555, 6.678, 21.414], [5.034, 7.636, 25.115], [3.146, 2.431, 21.241], [5.066, 7.292, 15.471], [10.287, 4.973, 24.009], [3.285, 6.34, 25.484], [1.539, 6.384, 23.526], [10.283, 8.784, 25.539], [3.284, 10.221, 24.014], [10.303, 9.061, 19.883], [6.784, 6.343, 25.483], [6.785, 8.785, 25.541], [8.536, 1.142, 23.531], [1.492, 1.218, 21.482], [1.536, 3.855, 23.722], [8.492, 0.027, 19.75], [3.286, 3.534, 25.539], [3.286, 4.973, 24.009], [8.534, 7.639, 25.11], [5.036, 2.389, 25.113], [3.287, 1.092, 25.483], [8.507, 1.284, 21.361], [1.531, 1.135, 23.534], [10.335, 7.722, 21.553], [4.796, 7.913, 19.809], [6.785, 10.227, 24.016], [10.145, 4.023, 19.912], [8.475, 5.202, 20.022], [2.98, 2.404, 16.244], [8.535, 2.389, 25.117], [6.72, 7.771, 21.516], [10.298, 5.213, 21.83], [6.789, 1.094, 25.491], [1.444, 10.431, 19.986], [8.363, 2.69, 19.707], [1.502, 6.52, 21.347], [8.41, 4.328, 15.868], [8.22, 7.292, 15.976], [7.013, 5.536, 17.762], [4.763, 6.706, 17.802], [2.398, 8.83, 14.585], [8.529, 7.984, 19.822], [2.865, 0.677, 17.21], [0.517, 8.472, 15.758], [1.576, 7.859, 19.722], [9.805, 5.784, 17.845], [10.442, 2.477, 21.175], [3.585, 4.369, 18.064], [1.644, 4.278, 16.734], [9.235, 1.17, 17.729], [3.069, 9.52, 17.959], [4.925, 9.537, 13.892], [8.447, 5.768, 16.774], [5.447, 1.306, 12.838], [5.21, 2.861, 16.798], [4.496, 0.481, 16.432], [5.173, 5.324, 19.941], [7.265, 1.094, 16.699], [6.447, 9.485, 15.983], [10.452, 6.002, 15.315]]}, "structure_after_r2SCAN": {"cell_angstrom": [10.5, 10.5, 31.0], "elements": "O O O O O O Si Si O Si Si O Si Si O O O Si O O O O O Si O Si O O O O O O Si O O Si Si Si O Si O O O O Si O O O Si O O Si Si Si O Si O O O Si O Si O O O Si O O O Si O O O Hf O Hf O O Hf O O O O O Hf Hf O O O O O O Hf O Hf O O O O Hf O O O O O O Hf Hf Hf Hf O O Hf O O O Hf Hf O O O Hf O O O Hf Hf Hf O Hf O O O Hf Hf O O Hf O O O O O Hf O O O La O O Tc La O O O O La La O O Tc O La O O O La O", "tags": "010010110101110000001111100001100101110110010101000011100010001111111111211221122212122212112112111122211112121122222122212122222121121112112111111111111111111111111111", "positions_angstrom": [[6.141, 8.973, 7.753], [0.94, 4.298, 13.519], [9.391, 1.949, 9.513], [10.166, 5.298, 6.707], [0.831, 7.826, 10.411], [6.963, 2.756, 8.866], [8.36, 3.188, 9.604], [3.823, 5.861, 14.965], [1.742, 6.793, 5.935], [4.485, 8.644, 10.858], [8.683, 5.002, 7.313], [8.978, 0.384, 11.655], [10.323, 5.498, 13.738], [3.205, 9.393, 13.395], [5.403, 3.307, 6.908], [3.148, 7.397, 8.112], [1.824, 9.548, 8.436], [3.17, 6.574, 6.707], [3.683, 3.306, 8.886], [4.172, 9.455, 9.503], [5.758, 9.499, 11.411], [-0.234, 2.63, 17.934], [9.088, 8.373, 11.915], [3.61, 3.45, 10.497], [4.792, 7.09, 10.616], [0.199, 6.823, 6.458], [8.494, 9.266, 7.029], [4.538, 7.1, 5.979], [6.724, 8.22, 5.458], [0.857, 0.203, 16.413], [3.284, 3.018, 13.39], [7.877, 6.436, 7.092], [0.592, 8.653, 9.023], [2.348, 4.2, 11.244], [10.077, 9.801, 9.507], [9.043, 0.405, 10.022], [10.25, 7.314, 11.51], [5.888, 10.23, 12.828], [7.638, 0.006, 9.267], [8.349, 5.174, 11.578], [3.268, 8.696, 11.924], [3.407, 5.007, 6.959], [8.854, 4.558, 8.887], [9.518, 6.032, 10.854], [5.357, 8.448, 6.396], [8.829, 5.169, 13.138], [4.016, 9.436, 6.738], [4.698, 4.552, 15.446], [8.147, 7.855, 6.247], [7.968, 3.675, 6.628], [6.979, 1.038, 6.92], [7.304, 10.127, 7.741], [3.778, 1.672, 12.647], [5.517, 5.678, 10.392], [9.773, 9.585, 14.162], [4.506, 4.257, 7.875], [0.11, 7.644, 7.859], [5.345, 5.358, 8.788], [7.344, 9.934, 13.434], [3.329, 9.028, 8.187], [9.567, 7.525, 5.479], [6.842, 2.643, 7.256], [8.221, 3.614, 11.148], [3.249, 5.629, 13.437], [2.841, 0.462, 13.119], [8.901, 9.717, 12.843], [4.854, 4.352, 11.05], [2.576, 5.97, 16.04], [6.953, 5.855, 11.114], [2.449, 4.334, 12.878], [0.422, 6.797, 12.91], [3.677, 1.938, 11.055], [9.984, 2.876, 25.303], [2.901, 8.572, 19.937], [6.246, 8.054, 17.844], [9.982, 9.566, 23.777], [4.733, 8.448, 23.49], [6.468, 4.601, 21.706], [4.67, 6.04, 21.24], [4.732, 5.726, 23.291], [4.733, 3.196, 23.481], [6.481, 2.877, 25.3], [4.712, 9.8, 19.706], [8.232, 8.451, 23.485], [4.758, 0.7, 21.112], [6.483, 4.315, 23.771], [9.985, 5.682, 25.243], [9.98, 0.433, 25.254], [4.93, 2.139, 19.506], [1.232, 8.446, 23.486], [9.885, 8.868, 17.697], [3.034, 4.573, 21.532], [1.232, 6.974, 24.874], [3.004, 9.823, 21.636], [3.224, 3.386, 19.777], [8.234, 3.201, 23.488], [9.882, 9.837, 21.615], [1.269, 4.3, 19.569], [6.5, 1.865, 21.502], [6.484, 8.527, 19.801], [4.74, 0.475, 23.293], [8.233, 5.728, 23.288], [2.98, 8.122, 25.305], [6.531, -0.647, 21.57], [2.888, 7.136, 21.456], [2.354, 1.357, 18.565], [6.543, 3.326, 20.12], [1.233, 1.727, 24.879], [8.262, 6.052, 21.206], [4.732, 6.975, 24.877], [2.89, 1.819, 21.094], [4.778, 7.115, 15.356], [9.985, 4.313, 23.771], [2.983, 5.68, 25.246], [1.237, 5.723, 23.288], [9.981, 8.123, 25.302], [2.983, 9.56, 23.776], [10.0, 8.476, 19.701], [6.482, 5.683, 25.246], [6.483, 8.124, 25.303], [8.234, 0.481, 23.294], [1.244, 0.6, 21.257], [1.235, 3.194, 23.484], [8.175, -0.576, 19.534], [2.984, 2.874, 25.302], [2.984, 4.312, 23.772], [8.232, 6.978, 24.873], [4.734, 1.729, 24.876], [2.985, 0.432, 25.246], [8.224, 0.654, 21.144], [1.229, 0.474, 23.296], [10.062, 7.077, 21.327], [4.488, 7.268, 19.549], [6.483, 9.566, 23.778], [9.843, 3.396, 19.747], [8.183, 4.592, 19.826], [2.637, 2.031, 16.084], [8.233, 1.728, 24.88], [6.407, 7.124, 21.31], [10.036, 4.57, 21.593], [6.487, 0.434, 25.254], [1.164, 9.8, 19.796], [8.116, 2.071, 19.527], [1.222, 5.897, 21.09], [8.58, 3.589, 15.578], [7.538, 6.254, 15.886], [6.793, 4.22, 17.571], [4.881, 6.025, 17.586], [2.344, 8.751, 14.523], [8.237, 7.38, 19.653], [2.446, 0.458, 17.084], [0.522, 8.193, 15.734], [1.276, 7.243, 19.462], [9.472, 5.222, 17.701], [10.177, 1.827, 20.961], [3.4, 3.866, 17.823], [1.333, 4.055, 16.772], [8.948, 0.693, 17.504], [2.644, 9.271, 17.73], [4.828, 9.456, 13.812], [8.181, 4.867, 16.622], [5.36, 1.278, 12.933], [5.036, 2.465, 16.47], [4.194, 0.225, 16.436], [4.914, 4.684, 19.722], [6.914, 0.812, 16.532], [5.981, 9.191, 15.977], [10.254, 5.83, 15.297]]}, "run_times": ["melt and quench of 2 cells with the learned potential PET-MAD, 64 runs (168 atoms): 2,134 to 11,784 s each on 4 vCPUs (AMD EPYC, Intel Xeon).", "r²SCAN relaxation, 128 runs (168 atoms): 155 to 1,141 s each on 16 vCPUs (AMD EPYC, Intel Xeon).", "HSE06 single point, 4 runs (168 atoms): 984 to 2,833 s each on 16 vCPUs (AMD EPYC, Intel Xeon)."]}